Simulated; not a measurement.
{"formula": "TlMnAlF6", "space_group": "P312", "property": "refractive index and optical absorption", "method": {"name": "r²SCAN+U by independent particles, moved to HSE06's gap, without excitons, local fields, phonons or spin–orbit coupling", "program": "dft", "known_error": "We have no test on magnets, and in our tests on 54 other crystals with direct gaps over 1.2 eV, it missed the refractive index measured below the gap by 3% on average."}, "notes": ["In a magnet one shift for all transitions is crude, and those within an ion's own shell, which colour many such crystals, are missing. If p, d or f levels of Tl form a band edge, spin–orbit coupling mixes them, which can brighten a weak or forbidden transition, though not one that parity forbids, and can shrink the spread between polarisations.", "Spin–orbit coupling, which is left out, narrows the band gap by an estimated 0.26 eV, and may move the onsets by as much.", "The onsets share the error of HSE06's gap. In our tests on 44 magnetic insulators of 3d metals, HSE06 missed the measured gap, mostly an edge of absorption, by 0.7 eV on average, and was usually too wide.", "The remaining notes are on the crystal's structure and ground state.", "In our tests on five chlorides and bromides, the gap in r²SCAN with a U was up to 1.5 eV too narrow. We have tested no fluoride, whose gap may be several eV too narrow.", "With spin–orbit coupling a gap in r²SCAN+U is usually too narrow, so it needn't be nearer the real one than the gap without.", "r²SCAN+U can choose the wrong magnetic order, or give one to a crystal that really has none."], "caution": "The crystal's structure or ground state is in some doubt; see the notes after the results.", "structure": {"cell": {"a": 5.344, "c": 5.908}, "sites": [["Tl", "1a", 0, 0, 0], ["Mn", "1d", "1/3", "2/3", 0.5], ["Al", "1f", "2/3", "1/3", 0.5], ["F", "6l", 0.4002, 0.0423, 0.6752]], "relaxed_in": "r²SCAN+U (U = 1.7 eV on Mn)", "starting_structure": "a calculated one from the Alexandria database"}, "values": {"refractive_index_at_long_wavelengths": 1.51, "electronic_permittivity": 2.27, "refractive_index_at_589_nm": 1.52, "birefringence_at_long_wavelengths": 0.005, "birefringence_at_589_nm": 0.006, "abbe_number": 50, "onset_of_direct_absorption_at_1_per_μm_eV": 5.71, "onset_above_band_gap_eV": 0.2, "onset_of_direct_absorption_at_10_per_μm_eV": 6.96, "direct_absorption_at_589_nm_per_μm": 0, "efficiency_of_an_ideal_solar_cell_0.5_μm_thick_by_direct_absorption_percent": 0.0}, "ground_state": {"method": "r²SCAN+U", "program": "dft", "energy_above_hull_meV_per_atom": 31, "magnetic_order": "ferromagnetic", "kind_of_order_is_decided_in_this_method": false}, "notes_on_the_results": {"notes": ["Every transition is moved up by 1.09 eV, which makes the least direct gap 5.64 eV, as in HSE06. The band gap in HSE06 is 5.51 eV, and without a phonon or the flip of a spin nothing is absorbed between the two.", "The transition across r²SCAN+U's least direct gap, at M, is weak: its Kane energy 2|p|²/m is 0.15 eV, as a mean over polarisations (0.23 across c and 0.00 along c). The first transition at that point whose mean Kane energy is 1 eV or more lies 1.31 eV higher.", "Some polarisation reaches 1 per μm at 5.68 eV, and at 5.79 eV all of them do, a spread of 0.11 eV. By axis, it is first reached at 5.68 eV across c and 5.79 eV along c.", "Up to 13 eV, the mean ε₂, smoothed by 0.1 eV, has peaks of 0.20 at 6.2 eV, 2.2 at 7.7 eV, 3.0 at 8.9 eV and 1.5 at 10.8 eV.", "The remaining notes are on the crystal's structure and ground state.", "The crystal lies 31 meV per atom above another structure of this formula, one built by analogy with a form of CsMnAlF₆, in space group Imma.", "The magnetic order is undecided, since the lowest states are too close to rank with confidence.", "The gap depends on the order: in r²SCAN+U and on the same k-points, another state, with opposed spins and no net moment, has a gap that is 0.07 eV wider."]}, "run_times": {"this_property": ["HSE06 single point with band energies (9 atoms, 4×4×4 k-mesh, bands at 1 k-point, spin-polarised): 18 s on 16 vCPUs (AMD EPYC).", "r²SCAN+U single point with independent-particle optics (9 atoms, 392 k-points, 75 bands, k·p interpolation between the k-points, spin-polarised): 2.4 min on 4 vCPUs (Intel Xeon).", "r²SCAN+U single point with independent-particle optics (9 atoms, 392 k-points, 1 k-point for the optics, 24 empty bands, spin-polarised): 1.7 min on 4 vCPUs (Intel Xeon).", "Together these used 21 vCPU-minutes."]}}